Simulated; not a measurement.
{"property": "core-level binding energies and their shifts (XPS)", "surface": "Ir(111), with a quarter layer of O in fcc hollows (2×2)", "species": "SiMe3(NHSiMe3) (hexamethyldisilazane), adsorbed whole. 1 of its H is bonded to 1 Ir of the surface. It donates 1 hydrogen bond.", "structure_from": "r²SCAN+rVV10 in our DFT code relaxed it, after a search with a learned potential. It's the lowest structure found in which the adsorbate stays whole, and its reactions, which may lead lower, weren't searched for. In that functional it lies at -1.27 eV from the clean slab and the free adsorbate.", "series": ["Core levels after adsorption of trimethylsilyl compounds, Me3SiX, on Ir(111), with a quarter layer of O in fcc hollows (2×2), changing the group X", "Core levels after adsorption of SiMe3(NHSiMe3) on metals with adsorbed O, changing the metal, with its usual cover of O"], "slab": "The slab was cut from the bulk crystal, with 4 atomic layers. The lowest 2 are held at the bulk's places. Here its cell has 64 Ir, 4 O, 2 Si, 6 C, 19 H and N in all, on 1.02 nm², which makes 0.98 of the added species per nm².", "definition": "A binding energy is the energy that takes one electron out of that atom's core shell, with the other electrons relaxed and the nuclei held, as in the main line of an X-ray photoelectron spectrum (XPS). It counts from the Fermi level. For a shift from a gas, the clean face's work function is added. A shift is this line less the other, so that a positive one is a higher binding energy. Its initial-state part is the change in the depth of the shell's Kohn–Sham level without a hole, and its final-state part is the rest, which is negative where the hole is better screened. Satellites, multiplets and vibrations are left out.", "method": "Plane-wave PAW DFT in VASP 6.6.1, in r²SCAN, RPBE and PBEsol, all on that one structure, with a cutoff of 450 eV, real-space projectors, Gaussian smearing of 0.15 eV, a shifted 3×3 mesh, and the Coulomb kernel cut off across the vacuum. The PAW files are Ir, O, Si_GW, C, H and N_GW. Each energy is the difference of two self-consistent total energies, with and without the hole (ΔSCF). The hole is spherical and has no spin, and the rest of the core is frozen. The runs have no spin. The electron goes to the Fermi level. Our own classical correction, for a charge and its mirror image with the calculated dipole, takes out the repulsion of the hole's periodic images. Charges are Bader's, from critic2, and count the hole's own. They're only a rough guide to a shift, since a hole makes its atom's basin swell, and the border between two atoms of one element moves easily. So a species' gain of Bader electrons overstates what the hole draws from the slab, most of all where its atom is bonded to the surface. A bond here is a distance within about 0.4 Å of the sum of two covalent radii.", "scale": "The calculation gives only differences, so each functional is made to match one measured line of each element, which no shift depends on: Si 2p3/2 at 107.1 eV in SiH4 gas (our estimate from the 107.3 eV that Ozaki et al., 2016 give for Si 2p, which we take for the doublet's centre); N 1s at 405.52 eV in NH3 gas (as given by Jana and Herbert, 2023); C 1s at 290.84 eV in CH4 gas (as given by Wang and Chong, 2025); Ir 4f7/2 at 60.8 eV from the Fermi level in iridium (as given by the X-Ray Data Booklet).", "known_errors": "Our lab check was on faces of metals, clean and with atoms or small molecules. r²SCAN missed 19 measured shifts of the substrate's own top atoms by 0.07 eV on average, or 20% of their mean size (RPBE by 0.06 eV and PBEsol by 0.06 eV), and by 0.1 at most, and had the right sign in 15 of the 15 of 0.2 eV or more. It missed 34 binding energies by 0.20 eV on average, or 0.05% (RPBE by 0.26 eV and PBEsol by 0.27 eV), and by 0.7 at most. In a change of those from one species or surface to another it missed by 0.29 eV, or 23% of the changes' mean size. That met our own marks. It had no case like this one, with such a species on this sort of substrate, so these values' errors may be larger. On the molecules by which we chose the PAW files, r²SCAN's shifts differed on average from those of all-electron PySCF, whose whole core relaxes, by 0.18 eV for Si (7%; 6 molecules; 0.11 eV in the final-state part alone), 0.04 eV for N (1%; 8 molecules; 0.02 eV in the final-state part alone) and 0.05 eV for C (1%; 10 molecules; 0.03 eV in the final-state part alone). No all-electron calculation has tested the frozen core of Ir. In tests on Al, Cu or Ru, a line moved by 0.02 eV on average and 0.07 at most with the holes twice as far apart, at the same coverage (6 holes, in PBEsol); by 0.01 eV on average and 0.02 at most with a finer k-mesh (6 holes, in PBEsol); by 0.04 eV on average and 0.14 at most with a cutoff of 600 eV and exact projectors (6 holes, in r²SCAN). At the top of a tall species the holes' distance moved one by 0.11 eV. No thicker slab of a metal was tested. No shift of a surface species from a free molecule was checked against measurements, and such a one also has the error of the face's vacuum level. The lines are for this coverage, and include the field of the species in the other cells. In three PBEsol tests outside metals, a quarter of the coverage moved a line by 0.14 to 0.37 eV, or 14 to 27% of the species' change to the vacuum level. A line also depends on its structure: bonds 0.02 Å shorter moved one molecule's Hf 4f by 0.22 eV.", "substrate": {"about": "Its own lines are of a hole in a supercell of 64 atoms of the bulk crystal, at the slab's calculated lattice. The scales' crystals have lattices of their own, so even a pure metal's line can differ a little from the one that sets its scale.", "binding_energy_eV": {"Ir 4f7/2": {"r²SCAN": 60.81, "RPBE": 60.81, "PBEsol": 60.81}}, "clean_face's_work_function_eV": {"r²SCAN": 5.71, "RPBE": 5.47, "PBEsol": 5.73}, "work_function_with_the_species_in_r²SCAN_eV": 4.9}, "lines": [{"line": "Si 2p3/2", "atom": "Si1", "which_is": "Si in SiMe3(NHSiMe3), bonded to N and 3 C", "atoms_like_it_with_itself": 2, "bond_lengths_ang": {"N": [1.74], "C": [1.87, 1.87, 1.88]}, "height_over_the_clean_face's_outermost_heavy_atom_ang": 3.0, "binding_energy_eV": {"r²SCAN": 99.79, "RPBE": 99.84, "PBEsol": 99.73}, "shifts": [{"from": "free SiMe3(NHSiMe3)'s Si bonded to N and 3 C", "eV": {"r²SCAN": -0.4, "RPBE": -0.5, "PBEsol": -0.42}, "initial-state_part_in_r²SCAN_eV": 0.97, "final-state_part_in_r²SCAN_eV": -1.37}], "in_r²SCAN": {"bader_charge_without_and_with_the_hole_e": [2.87, 2.16], "species'_gain_of_bader_electrons_with_the_hole": 0.31, "range_of_the_like_atoms'_initial-state_shifts_from_this_one_eV": [0.0, 0.27], "correction_for_the_hole's_images_already_included_eV": -0.26}}, {"line": "N 1s", "atom": "N2", "which_is": "N in SiMe3(NHSiMe3), bonded to H and 2 Si", "atoms_like_it_with_itself": 1, "bond_lengths_ang": {"H": [1.02], "Si": [1.72, 1.74]}, "hydrogen_bonds": ["donated to O, 2.08 Å from the H"], "height_over_the_clean_face's_outermost_heavy_atom_ang": 2.7, "binding_energy_eV": {"r²SCAN": 396.83, "RPBE": 396.9, "PBEsol": 396.9}, "shifts": [{"from": "free SiMe3(NHSiMe3)'s N bonded to H and 2 Si", "eV": {"r²SCAN": -0.57, "RPBE": -0.65, "PBEsol": -0.56}, "initial-state_part_in_r²SCAN_eV": 0.91, "final-state_part_in_r²SCAN_eV": -1.48}], "in_r²SCAN": {"bader_charge_without_and_with_the_hole_e": [-1.96, -1.57], "species'_gain_of_bader_electrons_with_the_hole": 0.31, "correction_for_the_hole's_images_already_included_eV": -0.2}}, {"line": "C 1s", "atom": "C3", "which_is": "C in SiMe3(NHSiMe3), bonded to 3 H and Si", "atoms_like_it_with_itself": 5, "bond_lengths_ang": {"H": [1.09, 1.09, 1.1], "Si": [1.86]}, "height_over_the_clean_face's_outermost_heavy_atom_ang": 2.9, "binding_energy_eV": {"r²SCAN": 283.5, "RPBE": 283.63, "PBEsol": 283.52}, "shifts": [{"from": "free SiMe3(NHSiMe3)'s C bonded to 3 H and Si", "eV": {"r²SCAN": -0.39, "RPBE": -0.47, "PBEsol": -0.4}, "initial-state_part_in_r²SCAN_eV": 0.94, "final-state_part_in_r²SCAN_eV": -1.33}], "in_r²SCAN": {"bader_charge_without_and_with_the_hole_e": [-0.76, -1.4], "species'_gain_of_bader_electrons_with_the_hole": 0.29, "range_of_the_like_atoms'_initial-state_shifts_from_this_one_eV": [-0.18, 0.2], "correction_for_the_hole's_images_already_included_eV": -0.23}}, {"line": "C 1s", "atom": "C4", "which_is": "C in SiMe3(NHSiMe3), bonded to 3 H and Si", "atoms_like_it_with_itself": 1, "bond_lengths_ang": {"H": [1.09, 1.09, 1.13], "Si": [1.91]}, "height_over_the_clean_face's_outermost_heavy_atom_ang": 1.5, "binding_energy_eV": {"r²SCAN": 282.97, "RPBE": 283.04, "PBEsol": 283.01}, "shifts": [{"from": "free SiMe3(NHSiMe3)'s C bonded to 3 H and Si (the one at 289.50 eV in r²SCAN, 1.87 Å from its heavy neighbour)", "eV": {"r²SCAN": -0.82, "RPBE": -0.96, "PBEsol": -0.81}, "initial-state_part_in_r²SCAN_eV": 1.85, "final-state_part_in_r²SCAN_eV": -2.67}], "in_r²SCAN": {"bader_charge_without_and_with_the_hole_e": [-0.72, -1.43], "species'_gain_of_bader_electrons_with_the_hole": 0.4, "correction_for_the_hole's_images_already_included_eV": -0.05}}, {"line": "Ir 4f7/2", "atom": "Ir5", "which_is": "surface Ir bonded to H and 9 Ir", "atoms_like_it_with_itself": 1, "bond_lengths_ang": {"H": [1.96], "Ir": "2.71 to 2.73"}, "height_over_the_clean_face's_outermost_heavy_atom_ang": -1.2, "binding_energy_eV": {"r²SCAN": 60.29, "RPBE": 60.29, "PBEsol": 60.31}, "shifts": [{"from": "the substrate's own line", "eV": {"r²SCAN": -0.52, "RPBE": -0.52, "PBEsol": -0.49}, "initial-state_part_in_r²SCAN_eV": -0.54, "final-state_part_in_r²SCAN_eV": 0.02}], "in_r²SCAN": {"bader_charge_without_and_with_the_hole_e": [0.0, -0.16], "correction_for_the_hole's_images_already_included_eV": 0.0}}], "agreement_of_the_functionals": {"shifts_whose_sign_they_agree_on": 5, "shifts_whose_sign_they_disagree_on": 0, "their_mean_span": "0.09 eV, or 17% of the shifts' mean size"}, "clean_face's_top_atoms'_binding_energies_in_r²SCAN_eV": ["Ir bonded to O and 9 Ir, 1.2 Å deep: 60.71", "Ir bonded to 9 Ir, 1.3 Å deep: 60.08", "Ir bonded to 12 Ir, 3.4 Å deep: 60.88"], "structure": {"about": "In Å, with z along the outward normal. The atoms with lines are numbered, and the rest of the species and the slab's nearest atoms follow.", "cell_ang": [[10.844, 0.0, 0.0], [-5.422, 9.391, 0.0], [0.0, 0.0, 24.0]], "atoms": ["Si1 0.00 0.00 0.00", "N2 -1.66 0.36 -0.34", "C3 -4.46 1.20 -0.15", "C4 -2.47 2.98 -1.54", "Ir5 -2.57 2.87 -4.26", "C 0.25 -0.35 1.82", "H -0.38 -1.18 2.15", "H 1.29 -0.61 2.03", "H -0.01 0.52 2.42", "C 0.40 -1.54 -1.00", "H -0.20 -2.40 -0.70", "H 1.45 -1.81 -0.96", "H 0.16 -1.33 -2.06", "C 1.13 1.41 -0.49", "H 0.94 2.30 0.11", "H 0.98 1.68 -1.54", "H 2.18 1.14 -0.36", "Si -2.67 1.73 -0.12", "C -2.21 2.63 1.45", "H -4.68 0.64 -1.06", "H -5.13 2.07 -0.13", "H -4.70 0.56 0.70", "H -2.36 1.99 2.32", "H -1.16 2.93 1.44", "H -2.81 3.53 1.58", "H -3.15 3.83 -1.47", "H -2.78 2.30 -2.39", "H -1.44 3.31 -1.64", "H -2.05 -0.26 -1.04", "O -2.58 -0.27 -3.05", "Ir 0.14 -1.83 -4.30", "O 0.14 4.43 -3.04", "Ir -1.22 3.65 -6.48", "O -5.28 4.43 -3.04", "Ir -2.57 1.31 -6.48", "Ir -3.92 3.64 -6.48", "Ir -1.27 5.26 -4.25", "Ir 0.15 2.80 -4.26", "Ir -3.87 5.26 -4.25", "Ir -1.15 0.55 -4.26", "Ir -4.01 0.55 -4.26", "Ir -5.30 2.80 -4.25", "O -2.58 9.13 -3.03", "Ir 1.44 0.56 -4.25", "Ir -2.57 7.50 -4.25", "Ir -8.00 2.87 -4.32", "Ir -2.58 -1.90 -4.25"]}, "run_times": ["the ground state of a slab in VASP, in PBEsol and then RPBE and then r²SCAN (96 atoms): 2,872 s on 16 vCPUs (AMD EPYC).", "a core hole of a slab in VASP, in PBEsol and then RPBE and then r²SCAN, 5 runs (96 atoms): 2,264 to 2,692 s each on 16 vCPUs (AMD EPYC, Intel Xeon)."]}